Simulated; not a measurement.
{"film": "amorphous In–Ga oxide (In:Ga = 1:5)", "defect": "none", "method": "Plane-wave PAW DFT in VASP 6.6.1, with the potentials In_d, Ga_d_GW, Zn, O and H, at 450 eV, in a periodic amorphous cell of about 72 metal atoms, made self-consistent at the one k-point (¼, ¼, ¼). Each run begins with a rough one in PBEsol, which in a charged cell gives a BRMIX warning, as it starts from neutral atoms. Every run is a single point at a structure that r²SCAN relaxed in our DFT code, in a cell that a learned potential had quenched. r²SCAN and LAK are meta-GGAs, and HSE06 is a screened hybrid. A shift is a core electron's binding energy, as XPS sees it, less its element's mean in the perfect cell. An initial-state shift has no hole, and is that of the depth of r²SCAN's 1s level, for the metals too. A shift with the hole comes from the cost in total energy of taking an electron from one atom's O 1s, In 3d, Ga 2p or Zn 2p shell and out of the cell, while the valence electrons relax, without spin, and the atoms and the other core electrons are held. That cost less the 1s level's depth is set against its mean over eight O, or two atoms of that metal, drawn at random from the perfect cell, and the difference is added to the initial-state shift. So a cell's drawn atoms of one element have the same mean shift in every method, and the methods' agreement on the metals is partly by construction. The crystals were relaxed in r²SCAN in VASP, and then run likewise. In, Ga and Zn count as bonded to O within 2.65, 2.35 and 2.5 Å, and to H within 2.45, 2.2 and 2.25, and H to O within 1.3.", "film's_making": "The film is modelled by 8 cubic, periodic and stoichiometric cells of 180 atoms, with no surface and no hydrogen of their own. A learned potential cooled each from a melt, at 10 K/ps from 1,900 to 700 K, at no pressure. r²SCAN relaxed the cells to zero pressure, though a cube keeps a shear stress of about 1 GPa, and aged them: it put a vacancy (neutral, and +2) or a proton at each O, or a hydride beside each metal atom, relaxed, undid that and relaxed again, and kept any form that was over 0.04 eV lower with no O–O or metal–metal bond. A wider search can still find lower ones. A sputtered or ALD film isn't made so, and its structure may differ.", "known_errors": "An initial-state shift can have the wrong sign beside a defect: in our first 450 or so defects, r²SCAN's hole added 0.4 to 1.0 eV at a hydroxyl, and took 0.3 to 1.0 eV from a metal with trapped electrons, 0.2 ± 0.1 from a hydride's metal and 0.1 ± 0.2 from an O beside a vacancy. Beside a charged defect that was alone, with no free carriers, the shifts would be roughly 0.2 eV higher for each positive charge and lower for each negative one, which can be 100% of them, and that isn't added. The few drawn atoms leave the zero of the shifts with a hole unsure by about 0.04 eV, or 8% of a shift of 0.5 eV. In five defects' cells, a cutoff of 600 eV or four k-points moved r²SCAN's shifts by at most 0.01 eV, or 2% of their mean size. Between gases, such shifts were within about 5% of those of PySCF with all electrons, though each metal had only two or three gases. No larger cell was tried, and no second code has repeated a film.", "lab_check": "Against hydroxyls' measured O 1s shifts in eight crystalline hydroxides and oxyhydroxides, r²SCAN's were 14% (0.16 eV) off on average, mostly too small, which passes our bar of 25%. LAK's and HSE06's were 12% off. In amorphous InGaZnO₄, ZnGa₂O₄ and ZnAl₂O₄, seven separations of O 1s from a metal's line, less the same in that metal's own oxide, were 92% (0.23 eV) off in r²SCAN, which misses that bar, though the sources themselves scatter by 0.1 to 0.3 eV. The shifts of metal–metal bonds in GaSe and InSe had the right sign and were 33% too small, but are too few for a test. No shift at a vacancy or a hydride was checked.", "series": "XPS shifts: perfect cells of amorphous In–Ga oxide (In:Ga = 1:5)", "cell": {"name": "cell 6", "atoms": "In12 Ga60 O108", "side_Å": 13.13, "film's_density_g/cm³": 5.5}, "atoms": [{"line": "In 3d of atom 0", "neighbours": "O at 2.05, 2.11, 2.14, 2.14, 2.25 and 2.48 Å; nearest metal Ga at 3.11 Å", "initial-state_shift_in_r²SCAN_eV": 0.04, "shift_with_the_hole_eV": {"r²SCAN": 0.05, "LAK": 0.05, "HSE06": 0.06}}, {"line": "In 3d of atom 6", "neighbours": "O at 2.11, 2.11, 2.13, 2.19, 2.21 and 2.46 Å; nearest metal Ga at 2.94 Å", "initial-state_shift_in_r²SCAN_eV": -0.01, "shift_with_the_hole_eV": {"r²SCAN": -0.03, "LAK": -0.03, "HSE06": -0.04}}, {"line": "Ga 2p of atom 19", "neighbours": "O at 1.82, 1.82, 1.84 and 1.89 Å; nearest metal Ga at 3.15 Å", "initial-state_shift_in_r²SCAN_eV": 0.1, "shift_with_the_hole_eV": {"r²SCAN": 0.12, "LAK": 0.12, "HSE06": 0.12}}, {"line": "Ga 2p of atom 36", "neighbours": "O at 1.81, 1.81, 1.83 and 1.91 Å; nearest metal Ga at 2.83 Å", "initial-state_shift_in_r²SCAN_eV": -0.11, "shift_with_the_hole_eV": {"r²SCAN": -0.12, "LAK": -0.13, "HSE06": -0.13}}, {"line": "O 1s of atom 74", "neighbours_(and_how_many_O_each_metal_has)": "Ga at 1.87 Å (5 O), Ga at 1.94 Å (5 O), In at 2.08 Å (5 O)", "initial-state_shift_in_r²SCAN_eV": -0.44, "shift_with_the_hole_eV": {"r²SCAN": -0.54, "LAK": -0.54, "HSE06": -0.54}}, {"line": "O 1s of atom 80", "neighbours_(and_how_many_O_each_metal_has)": "Ga at 1.86 Å (4 O), Ga at 1.90 Å (5 O), Ga at 1.90 Å (5 O)", "initial-state_shift_in_r²SCAN_eV": -0.08, "shift_with_the_hole_eV": {"r²SCAN": 0.05, "LAK": 0.04, "HSE06": 0.03}}, {"line": "O 1s of atom 101", "neighbours_(and_how_many_O_each_metal_has)": "Ga at 1.85 Å (4 O), Ga at 1.86 Å (4 O), In at 2.18 Å (6 O)", "initial-state_shift_in_r²SCAN_eV": -0.31, "shift_with_the_hole_eV": {"r²SCAN": -0.35, "LAK": -0.35, "HSE06": -0.36}}, {"line": "O 1s of atom 102", "neighbours_(and_how_many_O_each_metal_has)": "Ga at 1.84 Å (4 O), Ga at 1.86 Å (4 O), In at 2.15 Å (5 O)", "initial-state_shift_in_r²SCAN_eV": 0.23, "shift_with_the_hole_eV": {"r²SCAN": 0.26, "LAK": 0.26, "HSE06": 0.27}}, {"line": "O 1s of atom 119", "neighbours_(and_how_many_O_each_metal_has)": "Ga at 1.89 Å (4 O), Ga at 1.93 Å (5 O), In at 2.25 Å (6 O), Ga at 2.26 Å (5 O)", "initial-state_shift_in_r²SCAN_eV": 0.59, "shift_with_the_hole_eV": {"r²SCAN": 0.4, "LAK": 0.41, "HSE06": 0.42}}, {"line": "O 1s of atom 132", "neighbours_(and_how_many_O_each_metal_has)": "Ga at 1.83 Å (4 O), Ga at 1.86 Å (4 O), In at 2.07 Å (5 O)", "initial-state_shift_in_r²SCAN_eV": -0.09, "shift_with_the_hole_eV": {"r²SCAN": -0.04, "LAK": -0.06, "HSE06": -0.04}}, {"line": "O 1s of atom 135", "neighbours_(and_how_many_O_each_metal_has)": "Ga at 1.86 Å (5 O), Ga at 1.89 Å (5 O), Ga at 1.91 Å (4 O)", "initial-state_shift_in_r²SCAN_eV": 0.4, "shift_with_the_hole_eV": {"r²SCAN": 0.46, "LAK": 0.47, "HSE06": 0.48}}, {"line": "O 1s of atom 179", "neighbours_(and_how_many_O_each_metal_has)": "Ga at 1.83 Å (4 O), Ga at 1.86 Å (4 O), In at 2.15 Å (6 O)", "initial-state_shift_in_r²SCAN_eV": 0.16, "shift_with_the_hole_eV": {"r²SCAN": 0.21, "LAK": 0.23, "HSE06": 0.21}}], "initial-state_shifts_of_all_its_atoms_in_r²SCAN_eV": {"In": {"atoms": 12, "standard_deviation": 0.19, "least": -0.28, "most": 0.36, "mean_by_neighbours,_where_three_or_more_have_them": {"the 5 with 5 O": 0.05, "the 7 with 6 O": -0.04}}, "Ga": {"atoms": 60, "standard_deviation": 0.29, "least": -0.73, "most": 0.55, "mean_by_neighbours,_where_three_or_more_have_them": {"the 41 with 4 O": -0.02, "the 19 with 5 O": 0.05}}, "O": {"atoms": 108, "standard_deviation": 0.42, "least": -1.49, "most": 0.89, "mean_by_neighbours,_where_three_or_more_have_them": {"the 6 with Ga2": -0.8, "the 43 with Ga3": 0.14, "the 5 with In2Ga": -0.22, "the 4 with In2Ga2": 0.41, "the 46 with InGa2": -0.06, "the 3 with InGa3": 0.39}}}, "mean_binding_energy_of_O_1s_less_a_metal_line's,_less_the_same_in_its_crystalline_oxide_eV": {"In 3d, against In₂O₃": {"r²SCAN": 0.21, "LAK": 0.21, "HSE06": 0.2}, "Ga 2p, against β-Ga₂O₃": {"r²SCAN": -0.14, "LAK": -0.09, "HSE06": -0.14}}, "mean_seconds_for_one_hole_on_16_vCPUs,_with_the_last_two_starting_from_r²SCAN's_orbitals": {"the start in PBEsol": 288, "r²SCAN": 413, "LAK": 512, "HSE06": 2795}, "run_times": ["r²SCAN ground state, with core levels and field gradients, in VASP (180 atoms): 748 s on 16 vCPUs (Intel Xeon).", "single points with a core hole in r²SCAN, then LAK, then HSE06, in VASP, 12 runs (180 atoms): 3,026 to 6,020 s each on 16 vCPUs (AMD EPYC, Intel Xeon).", "LAK ground state, with core levels and field gradients, in VASP (180 atoms): 712 s on 16 vCPUs (Intel Xeon).", "HSE06 ground state, with core levels and field gradients, in VASP (180 atoms): 3,073 s on 16 vCPUs (Intel Xeon)."]}